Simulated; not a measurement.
{"material": "amorphous SiO₂/largely crystalline HfO₂ with an oxide layer of 75% Ba and 25% Ga", "family": "dipole layers between amorphous silica and largely crystalline hafnia", "design": {"dopant": "Ba", "codopant": "Ga", "share": 25}, "added_cations_1e14_per_cm2": {"Ba": 5.44, "Ga": 1.81}, "method": "Learned potentials made this structure. NEP89 quenched the two films, and PET-MAD relaxed them, and then, with every mass set to 25 u, melted the middle of the stack at 5000 K, held it at 3200 K for 4.5 ps, cooled it to 1400 K in 9 ps and then to 100 K, and relaxed it. r²SCAN at 500 eV (PAW, Γ point, dipole correction) then relaxed it for up to 12 steps, towards 0.12 eV/Å. Atoms tagged 0 stayed where the potentials put them, and those tagged 2 moved as one body. The undoped stacks' and crystalline oxides' values were calculated beforehand in the DFT code, with the same PAW files. A threshold shift is the vacuum step of a blank, which is the same stack with a layer of HfO₂, less this stack's.", "check_against_measurements": "This method missed its check: for six elements, differences between mean shifts were 0.32 V off, where 0.25 was allowed and predicting no change gives 0.44. That supports a large change's direction, and not its size. The other quantities are unchecked. No measured shift was compared for Ba. No measured shift was compared for Ga.", "limits": "There is no silicon channel, gate metal or fixed charge, and the layer was put at the interface by hand. The potentials have no explicit long-range electrostatics. PET-MAD's energies favour large dipoles more than r²SCAN's do, so it probably exaggerates differences between layers. The slab's free faces can set its gap. The melt's height is fixed by an assumed volume for each oxide, which the added thickness mostly repeats.", "note": "This is one small glass. Its step scatters from glass to glass by 0.6 to 1.2 V, depending on the layer, so only the mean of many is a prediction. A state's shares are as the DFT code divides it among the atoms, and another division would give other shares.", "zero_of_the_shifts": "The blank only adds HfO₂ to HfO₂, which should shift nothing, yet its vacuum step lies 0.26 ± 0.05 V from that of the stack with no layer, for an unknown cause. So the zero of these shifts is unsure by about that much, and those from the blank were mostly more negative than the measured ones.", "threshold_shift_of_all_cells_V": {"mean": -0.986, "standard_error": 0.088, "cells": 128, "mean_from_the_stack_with_no_layer": -0.721}, "r2SCAN": {"vacuum_step_hafnia_less_silica_eV": -0.339, "slab_gap_eV": 3.874, "highest_filled_state_shares": {"Si": 0.0, "O": 0.96, "Hf": 0.03, "Ba": 0.01, "Ga": 0.0}, "lowest_empty_state_shares": {"Si": 0.1, "O": 0.66, "Hf": 0.06, "Ba": 0.12, "Ga": 0.06}, "threshold_shift_V": -1.744, "largest_force_left_eV_per_angstrom": 0.116, "dopants": {"Ba": {"effective_coordination_number": 5.01, "oxygen_bond_angstrom": 2.681, "share_of_its_oxygens_on_Si": 0.64, "share_of_its_oxygens_on_Hf": 0.44}, "Ga": {"effective_coordination_number": 3.95, "oxygen_bond_angstrom": 1.846, "share_of_its_oxygens_on_Si": 0.25, "share_of_its_oxygens_on_Hf": 0.75}}, "Si_O_Si_bridges": 41, "oxygens_on_one_Si": 14, "O_O_bonds": 0}, "structure_from_the_learned_potentials": {"cell_angstrom": [10.5, 10.5, 30.0], "elements": "Si Si Si O O Si O Si O O O O O Si O Si O Si O O O Si O O Si O O O O O Si Si Si O Si Si O Si O O O O Si O Si O O O O O Si Si O O O Si Si O O O Si O O Si O O O O O O O O Hf O O O Hf O O O O O O O O O O O Hf Hf O O O O Hf O Hf Hf Hf Hf Hf O O O O Hf O Hf O Hf Hf O O O O Hf O O Hf O Hf Hf Hf O O Hf Hf O Hf Hf O O O O Hf O O O O O O O O O Ba O O O O Ba Ba O Ga Ga Ba O Ba O O O Ba", "tags": "10000010011110101010001000001111110011000001101000111111111011110110100012221221221222211111122111212121121212221121112221122111221221211122122111111111111111111", "positions_angstrom": [[3.188, 5.093, 11.437], [4.351, 6.326, 9.076], [2.448, 8.462, 8.227], [2.838, 4.144, 6.387], [7.627, 9.33, 5.529], [5.653, 1.527, 7.976], [5.2, 0.74, 9.274], [7.677, 0.293, 6.223], [6.146, 0.677, 6.657], [3.25, 5.496, 12.945], [6.285, 8.517, 12.986], [4.189, 6.142, 10.667], [2.914, 10.34, 16.744], [7.079, 5.138, 6.329], [7.164, 9.922, 10.887], [1.261, 4.443, 6.636], [1.827, 5.224, 10.561], [0.442, 7.311, 6.577], [4.618, 9.302, 10.948], [1.574, 8.473, 6.843], [0.241, 3.421, 5.835], [9.214, 2.897, 6.152], [3.696, 3.513, 11.229], [8.537, 1.519, 5.493], [8.112, 7.9, 6.159], [5.745, 7.101, 8.917], [7.882, 7.853, 7.78], [10.353, 6.924, 8.028], [9.809, 4.346, 10.234], [9.521, 10.212, 12.078], [10.438, 7.791, 9.46], [8.769, 10.095, 10.699], [9.191, 5.674, 11.002], [10.288, 6.868, 10.79], [7.291, 6.694, 8.769], [4.309, 4.074, 7.065], [5.122, 7.111, 18.713], [5.936, 9.631, 11.941], [3.362, 9.729, 8.575], [4.557, 2.524, 7.377], [8.149, 4.062, 5.768], [8.451, 0.153, 7.641], [8.473, 1.536, 8.51], [9.383, 8.992, 9.668], [4.031, 10.359, 9.884], [7.405, 5.312, 7.921], [1.434, 8.409, 9.505], [3.285, 7.091, 8.141], [7.002, 2.208, 8.579], [9.685, 7.836, 5.725], [3.289, 9.109, 15.754], [5.296, 6.9, 17.076], [7.892, 6.362, 10.22], [3.658, 9.902, 14.316], [8.642, 1.402, 15.381], [10.23, 1.152, 15.328], [2.74, 2.199, 11.378], [8.97, 1.109, 9.989], [0.362, 1.473, 13.899], [4.376, 4.826, 8.5], [4.276, 0.866, 13.762], [3.006, 1.637, 12.908], [4.808, 1.842, 14.879], [0.877, 4.123, 9.859], [0.984, 4.418, 8.256], [1.284, 2.744, 10.734], [2.94, 0.858, 10.514], [9.368, 2.627, 7.75], [6.838, 7.09, 16.69], [7.318, 6.586, 5.595], [1.026, 5.926, 5.999], [5.529, 4.662, 6.14], [0.757, 6.702, 20.368], [3.655, 6.503, 22.685], [6.142, 1.257, 24.444], [3.655, 10.003, 22.687], [6.557, 2.655, 20.382], [6.184, 6.504, 22.487], [0.937, 6.499, 22.508], [5.183, 4.992, 20.619], [6.141, 4.754, 24.441], [3.342, 1.249, 24.505], [7.445, 0.82, 20.535], [8.582, 8.251, 24.507], [0.896, 4.75, 24.464], [6.142, 8.26, 24.437], [8.911, 2.996, 22.693], [0.357, 3.498, 18.658], [5.803, 10.066, 20.134], [3.943, 4.627, 18.953], [7.353, 8.719, 19.925], [10.487, 4.733, 20.814], [3.155, 3.106, 17.485], [6.184, 10.01, 22.483], [2.194, 6.5, 24.088], [0.02, 10.077, 15.797], [3.26, 8.111, 19.381], [9.177, 4.695, 18.887], [10.029, 1.248, 22.988], [9.054, 10.0, 20.315], [7.435, 10.001, 24.072], [1.595, 8.408, 18.076], [0.938, 10.001, 22.507], [4.873, 1.361, 20.785], [4.908, 8.259, 20.882], [2.193, 2.999, 24.087], [5.336, 3.066, 18.813], [10.026, 4.748, 22.99], [5.78, 0.545, 18.338], [7.434, 6.501, 24.074], [2.193, 10.0, 24.088], [8.911, 9.999, 22.691], [2.932, 3.2, 20.035], [2.535, 6.041, 19.256], [6.186, 2.999, 22.485], [1.001, 2.699, 20.356], [10.168, 1.215, 20.872], [9.956, 8.232, 20.861], [7.434, 2.997, 24.074], [3.342, 8.25, 24.504], [4.773, 4.753, 22.968], [3.862, 1.494, 18.815], [6.37, 6.782, 20.405], [0.939, 2.994, 22.505], [3.657, 3.002, 22.689], [0.752, 6.885, 16.71], [1.048, 10.377, 17.648], [2.125, 8.055, 20.863], [4.772, 8.254, 22.966], [4.774, 1.253, 22.968], [4.497, 8.167, 16.377], [0.898, 8.252, 24.465], [8.58, 4.747, 24.505], [6.881, 4.964, 14.81], [10.027, 8.251, 22.99], [7.928, 5.829, 19.92], [9.521, 7.093, 15.774], [1.757, 1.154, 19.039], [0.898, 1.252, 24.465], [8.584, 1.247, 24.506], [8.064, 3.098, 19.274], [8.912, 6.5, 22.695], [3.341, 4.752, 24.503], [9.681, 10.094, 18.467], [6.816, 2.802, 16.531], [4.63, 5.424, 17.001], [2.064, 8.062, 15.446], [0.638, 1.827, 16.539], [1.369, 5.04, 16.29], [6.238, 6.126, 12.686], [1.042, 9.422, 13.232], [8.721, 5.203, 12.416], [8.056, 5.893, 15.825], [1.351, 3.41, 17.152], [3.621, 4.125, 14.964], [8.644, 4.642, 17.014], [9.062, 2.424, 12.505], [5.448, 0.54, 12.654], [10.396, 6.398, 18.506], [3.802, 9.997, 19.351], [7.955, 9.448, 16.557]]}, "structure_after_r2SCAN": {"cell_angstrom": [10.5, 10.5, 30.0], "elements": "Si Si Si O O Si O Si O O O O O Si O Si O Si O O O Si O O Si O O O O O Si Si Si O Si Si O Si O O O O Si O Si O O O O O Si Si O O O Si Si O O O Si O O Si O O O O O O O O Hf O O O Hf O O O O O O O O O O O Hf Hf O O O O Hf O Hf Hf Hf Hf Hf O O O O Hf O Hf O Hf Hf O O O O Hf O O Hf O Hf Hf Hf O O Hf Hf O Hf Hf O O O O Hf O O O O O O O O O Ba O O O O Ba Ba O Ga Ga Ba O Ba O O O Ba", "tags": "10000010011110101010001000001111110011000001101000111111111011110110100012221221221222211111122111212121121212221121112221122111221221211122122111111111111111111", "positions_angstrom": [[3.143, 5.142, 11.432], [4.351, 6.326, 9.076], [2.448, 8.462, 8.227], [2.838, 4.144, 6.387], [7.627, 9.33, 5.529], [5.653, 1.527, 7.976], [5.214, 0.722, 9.258], [7.677, 0.293, 6.223], [6.146, 0.677, 6.657], [3.218, 5.572, 12.931], [6.17, 8.737, 13.115], [4.15, 6.182, 10.658], [2.575, 11.068, 16.833], [7.079, 5.138, 6.329], [7.113, 10.042, 10.976], [1.261, 4.443, 6.636], [1.77, 5.261, 10.576], [0.442, 7.311, 6.577], [4.57, 9.432, 11.028], [1.574, 8.473, 6.843], [0.241, 3.421, 5.835], [9.214, 2.897, 6.152], [3.66, 3.578, 11.19], [8.537, 1.519, 5.493], [8.112, 7.9, 6.159], [5.745, 7.101, 8.917], [7.882, 7.853, 7.78], [10.353, 6.924, 8.028], [9.757, 4.386, 10.216], [9.44, 10.344, 12.149], [10.411, 7.811, 9.484], [8.73, 10.161, 10.758], [9.142, 5.688, 11.012], [10.246, 6.87, 10.797], [7.291, 6.694, 8.769], [4.309, 4.074, 7.065], [4.802, 7.673, 18.935], [5.862, 9.822, 12.031], [3.362, 9.729, 8.575], [4.557, 2.524, 7.377], [8.149, 4.062, 5.768], [8.451, 0.153, 7.641], [8.473, 1.536, 8.51], [9.354, 9.017, 9.755], [4.005, 10.405, 9.879], [7.405, 5.312, 7.921], [1.411, 8.42, 9.486], [3.285, 7.091, 8.141], [7.002, 2.208, 8.579], [9.685, 7.836, 5.725], [3.042, 9.767, 15.989], [4.986, 7.543, 17.29], [7.861, 6.39, 10.224], [3.61, 10.376, 14.541], [8.333, 1.981, 15.449], [9.932, 1.754, 15.466], [2.686, 2.281, 11.308], [8.954, 1.133, 9.991], [0.053, 1.964, 14.006], [4.376, 4.826, 8.5], [4.201, 1.236, 13.779], [2.851, 1.721, 12.847], [4.711, 2.396, 14.725], [0.825, 4.161, 9.857], [0.984, 4.418, 8.256], [1.245, 2.776, 10.661], [2.938, 0.962, 10.428], [9.368, 2.627, 7.75], [6.522, 7.717, 16.881], [7.318, 6.586, 5.595], [1.026, 5.926, 5.999], [5.529, 4.662, 6.14], [0.418, 7.484, 20.548], [3.302, 7.27, 22.858], [5.79, 2.024, 24.617], [3.303, 10.77, 22.859], [6.167, 3.458, 20.558], [5.832, 7.271, 22.66], [0.585, 7.266, 22.681], [4.9, 5.669, 20.807], [5.789, 5.522, 24.614], [2.99, 2.017, 24.677], [7.086, 1.603, 20.706], [8.23, 9.018, 24.68], [0.544, 5.517, 24.637], [5.79, 9.027, 24.61], [8.559, 3.764, 22.865], [-0.008, 4.199, 18.812], [5.465, 10.835, 20.296], [3.616, 5.374, 19.134], [7.005, 9.488, 20.07], [10.142, 5.481, 20.966], [2.787, 3.795, 17.642], [5.832, 10.777, 22.656], [1.841, 7.268, 24.26], [-0.282, 10.712, 16.011], [2.957, 8.833, 19.558], [8.852, 5.447, 19.074], [9.677, 2.015, 23.16], [8.7, 10.784, 20.501], [7.082, 10.769, 24.245], [1.286, 9.142, 18.244], [0.586, 10.769, 22.679], [4.513, 2.126, 20.943], [4.574, 9.011, 21.035], [1.841, 3.766, 24.26], [4.981, 3.81, 18.948], [9.674, 5.515, 23.163], [5.457, 1.301, 18.491], [7.082, 7.268, 24.247], [1.841, 10.768, 24.261], [8.559, 10.766, 22.863], [2.58, 3.973, 20.198], [2.202, 6.789, 19.452], [5.834, 3.767, 22.657], [0.658, 3.457, 20.526], [9.817, 1.983, 21.042], [9.606, 9.005, 21.031], [7.082, 3.765, 24.246], [2.99, 9.018, 24.676], [4.421, 5.52, 23.141], [3.512, 2.239, 18.987], [6.058, 7.531, 20.6], [0.586, 3.762, 22.678], [3.305, 3.769, 22.861], [0.449, 7.576, 16.887], [0.733, 11.081, 17.836], [1.786, 8.835, 21.012], [4.42, 9.022, 23.139], [4.422, 2.02, 23.14], [4.195, 8.883, 16.756], [0.545, 9.019, 24.637], [8.228, 5.515, 24.678], [6.633, 5.569, 14.987], [9.675, 9.018, 23.162], [7.631, 6.647, 20.066], [9.219, 7.774, 15.95], [1.422, 1.89, 19.212], [0.546, 2.019, 24.637], [8.232, 2.014, 24.679], [7.683, 3.894, 19.462], [8.56, 7.267, 22.868], [2.988, 5.519, 24.675], [9.361, 10.852, 18.658], [6.614, 3.434, 16.758], [4.27, 6.107, 17.134], [1.837, 8.707, 15.646], [0.29, 2.529, 16.647], [1.056, 5.744, 16.455], [6.159, 6.344, 12.72], [0.94, 10.041, 13.499], [8.609, 5.213, 12.407], [7.763, 6.558, 15.996], [0.982, 4.113, 17.304], [3.4, 4.63, 15.175], [8.372, 5.322, 17.184], [8.551, 2.511, 12.645], [5.377, 0.768, 12.705], [10.083, 7.14, 18.671], [3.477, 10.727, 19.478], [7.654, 10.08, 16.803]]}, "run_times": ["melt and quench of 2 cells with the learned potential PET-MAD, 64 runs (161 atoms): 2,061 to 5,702 s each on 4 vCPUs (AMD EPYC, Intel Xeon).", "r²SCAN relaxation, 128 runs (161 atoms): 118 to 1,322 s each on 16 vCPUs (AMD EPYC, Intel Xeon).", "HSE06 single point, 4 runs (161 atoms): 533 to 965 s each on 16 vCPUs (AMD EPYC, Intel Xeon)."]}